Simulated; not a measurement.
{"formula": "SiS2", "space_group": "I-42d", "property": "point defect", "of": {"defect": "P on Si's site"}, "method": {"name": "r²SCAN supercell at one k-point, searched from several starting structures in PBEsol, corrected for its size, and set against HSE06's band edges", "program": "VASP 6.6.1, with our DFT code for the band edges and the permittivity, and pydefect 0.10.1 for the correction", "known_error": "Twenty donors' levels were 0.15 eV from measured ones on average, but the seven deeper than 0.1 eV were 0.4 off and the worst 1.4; formation energies were 0.5 eV off for Schottky and Frenkel pairs, nearly all in halides, and a like calculation of neutral oxygen vacancies was 0.8 eV off."}, "notes": ["Charges from +1 to −3 were calculated, in a supercell of 48 atoms whose images lie 11.1 Å apart. There, at one mean-value k-point, away from Γ, VASP relaxed 15 defect structures with PBEsol, and then, with r²SCAN, the best at each charge that the defect held. A relaxation stops, often at its first step in the second functional, once it is predicted to gain under 4 meV more in the first or 8 meV in the second, and that gain is counted. One that runs out of steps may have up to 50 meV left. The size correction (after Kumagai and Oba) uses a static permittivity of 6.7 to 7.7 by axis.", "The remaining notes are on the crystal's structure and ground state.", "The measured crystal that matches it was made under high pressure, and may be only metastable at normal pressure.", "A real form can lie above another if it is made at high pressure or temperature. DFT can also misrank two forms, as r²SCAN puts rutile above anatase, and hcp Co above bcc.", "The gap in r²SCAN is typically 20 to 30% too narrow, by our tests."], "caution": "Some of these results are doubtful; see the notes after them.", "values": {"host_band_gap_eV": 4.2, "stable_charges": [1, 0, -1], "transition_levels": [{"charges": "+1/0", "above_valence_band_eV": 2.66, "below_conduction_band_eV": 1.55}, {"charges": "0/-1", "above_valence_band_eV": 2.69, "below_conduction_band_eV": 1.51}], "formation_energy_with_fermi_level_at_valence_band_top_eV": {"+1": -1.33, "0": 1.32, "-1": 4.02, "-2": 8.31, "-3": 12.55}, "formation_energy_with_fermi_level_in_mid_gap_eV": 0.77, "growth_for_these_energies": {"favours_the_defect": "most", "chemical_potentials_from_elements_at_0_K_eV": {"P": -0.28, "Si": -1.82}, "in_equilibrium_with": ["solid P₄S₇ from the Materials Project", "solid P₄S₉ from the Materials Project"]}, "unpaired_electrons": {"+1": 0, "0": 1, "-1": 0}, "capture_of_a_carrier": {"charge_before": 0, "captures": "hole", "zero_phonon_line_eV": 2.66, "relaxation_energy_eV": 1.16, "mean_phonon_energy_meV": 33, "huang_rhys_factor": 35.1, "classical_barrier_to_nonradiative_capture_eV": 0.48, "emission_peak_if_radiative_eV": 1.5, "emission_width_at_300_K_eV": 0.61}}, "structure": {"cell": {"a": 5.553, "c": 8.7}, "sites": [["Si", "4a", 0, 0, 0], ["S", "8d", 0.2177, 0.25, 0.125]], "relaxed_in": "r²SCAN", "starting_structure": "a measured one from the Crystallography Open Database"}, "ground_state": {"method": "r²SCAN", "program": "our DFT code", "energy_above_hull_meV_per_atom": 22, "magnetic_order": "none"}, "notes_on_the_results": {"notes": ["Aligned by the mean electrostatic potential, HSE06's valence-band top lies 0.46 eV below r²SCAN's, and its conduction-band bottom 0.19 eV above r²SCAN's, whose gap is 3.56 eV with the supercell's settings. Unless it is said below, a deep level stays put while those edges move, so its depth changes by that edge's shift.", "At a charge of +1, it has 4 S at 2.07 Å, where Si had 4 S at 2.14 Å. At a charge of 0, with one unpaired electron and 85% of the atoms' spin on two S and one P, it has 4 S at 2.13 to 2.29 Å, where Si had 4 S at 2.14 Å. At a charge of −1, it has 4 S at 2.19 to 2.46 Å, where Si had 4 S at 2.14 Å, and lies 0.5 Å off the site.", "At a charge of −3 it or the atoms near it can rearrange, but the best such structure that was found misses being stable by 0.13 eV where it comes nearest: it has 2 S at 2.13 to 2.27 Å and 1 Si at 2.31 Å, where Si had 4 S at 2.14 Å (of which 2 S are now 2.91 Å away), and lies 0.9 Å off the site, and one S atom has moved 0.8 Å away from the defect's site.", "At a charge of 0 the defect can capture a hole from the valence-band top, which frees 2.66 eV. The atoms then move, by 4.4 amu^½ Å in mass-weighted distance, and give 1.16 eV to phonons, so the emission peaks at 1.50 eV. Of that relaxation, 0.12 eV is the correction for the cell's size, mostly for the ions' polarisation beyond it. The motion and its forces are only those within the cell. By the forces that set off that motion, the phonons' mean energy is 33 meV, and so the Huang–Rhys factor is 35. That makes the band 0.46 eV wide at half its height in the cold, and 0.61 eV at 300 K. The two states' parabolas cross 0.48 eV up, which is the classical barrier to capture without light. Any error in HSE06's gap passes into these energies. Stiff modes rule the phonons' mean energy, so the Huang–Rhys factor is a lower bound. In our tests in GaN, this method's emission peaks were 0.15 to 0.9 eV too low.", "With the Fermi level less than 1.33 eV above the valence-band top, or less than 0.19 eV below the conduction-band bottom, its energy is below zero, so it would form until it had pushed the Fermi level back.", "The size correction reaches 2.3 eV, so the energy at a charge of −3 is less sure. The charge 0 is stable by only 0.02 eV, which is within this method's error, so it may not be stable at all. Only the nearest neighbours are listed, so longer bonds may be left out. HSE06 often makes so wide a gap too narrow, by a few tenths of an eV or, in the widest, by over 2 eV, so levels may lie further from one edge or both than is given, and one just inside the true gap may be missed. The edges' error also passes into the formation energies of charged states, and of those with a shallow or localised carrier.", "The remaining notes are on the crystal's structure and ground state.", "The crystal lies 22 meV per atom above another structure of this formula, one built by analogy with a form of GeS₂, in space group P2_1/c, whose strongest bonds, judged by their lengths, form layers."]}, "run_times": {"this_property": ["Our DFT code, r²SCAN single point (6 atoms, 75 k-points): 5 s on 4 vCPUs (AMD EPYC).", "Our DFT code, HSE06 single point with band energies (6 atoms, 75 k-points, bands at 2 k-points): 17 s on 16 vCPUs (AMD EPYC).", "Our DFT code, r²SCAN single point with band energies (6 atoms, 128 k-points, bands at 4 k-points): 5 s on 4 vCPUs (AMD EPYC).", "Our DFT code, r²SCAN DFPT Γ-point phonons, permittivity and Born charges with their ground state (6 atoms, 75 k-points, further k-points of its own for the field's response): 19 s on 4 vCPUs (AMD EPYC).", "pydefect, finite-size charge corrections, 18 runs: 2 s each on 4 vCPUs (Intel Xeon), summing to 36 s.", "Its runs, timed or not, include those on the perfect crystal, and any on an element, but not those behind its hull of competing phases."]}}